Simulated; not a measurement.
{"formula": "Fe3GeC", "space_group": "Cmcm", "property": "magnetic ground state among collinear orders", "method": {"name": "r²SCAN", "program": "dft", "known_error": "On metals of V to Ni other than oxides and halides in our tests, it told rightly whether a magnet has a net moment or is an antiferromagnet in 82 of 96, made strong magnets' net moments 14% too large on average, and gave moments to 13 of 22 that have no magnetic order. Its competing phases and elements may have used any of our builds. Put on one zero, their energies agreed within 0.13 meV per atom in nine of ten, but about one magnetic run in fifty ended in another state."}, "notes": ["The moments are spins alone, and a site's is that within a sphere whose radius is about 0.4 of its atom's shortest bond.", "A label such as Fe1 counts that element's sites, in the structure's order.", "r²SCAN puts the magnetic metals Cr, Fe and Co too low in energy beside many of their compounds, so one that has been made can seem unstable, most of all where that element is among its competing phases.", "Plain r²SCAN's moments in the antiferromagnetic metals that we tested were about right where the measured ones are large, but 1 to 2 μB too high where those are about 2 μB or less. Plain r²SCAN also gives moments, small or large, to many metals that have no magnetic order."], "caution": "Some of these results are doubtful; see the notes after them.", "structure": {"cell": {"a": 2.867, "b": 10.073, "c": 7.495}, "sites": [["Fe", "4c", 0, 0.0298, 0.25], ["Fe", "8f", 0, 0.3737, 0.0414], ["Ge", "4c", 0, 0.7391, 0.25], ["C", "4a", 0, 0, 0]], "relaxed_in": "r²SCAN", "starting_structure": "a calculated one from the Alexandria database"}, "values": {"magnetic_order": "antiferromagnetic", "kind_of_order_is_decided_in_this_method": true, "net_moment_μB_per_formula_unit": 0.0, "site_moments_μB": {"Fe1": [2.03, -2.03], "Fe2": [1.81, -1.81], "C": [0.09, -0.09]}, "list_of_orders": [{"order": "the ground state's order (spins opposed in none of the Fe2–Fe2 pairs at 2.62 Å, none of the Fe1–Fe2 pairs at 2.63 Å, none of the Fe2–Fe2 pairs at 2.86 Å and all at 2.90 Å)", "energy_meV_per_magnetic_atom": -26}, {"order": "spins opposed in half of the Fe2–Fe2 pairs at 2.62 Å, none of the Fe1–Fe2 pairs at 2.63 Å, none of the Fe2–Fe2 pairs at 2.86 Å and half at 2.90 Å", "energy_meV_per_magnetic_atom": -17.1}, {"order": "spins opposed in all of the Fe2–Fe2 pairs at 2.62 Å, none of the Fe1–Fe2 pairs at 2.63 Å, none of the Fe2–Fe2 pairs at 2.86 Å and none at 2.90 Å", "energy_meV_per_magnetic_atom": -6.9}, {"order": "parallel spins", "energy_meV_per_magnetic_atom": 0}]}, "ground_state": {"method": "r²SCAN", "program": "dft", "energy_above_hull_meV_per_atom": 201}, "notes_on_the_results": {"notes": ["By their coarse meshes of k-points, the list's energies can be several meV off.", "Spins are parallel out to 2.87 Å, and opposed in all of the Fe2–Fe2 pairs at 2.94 Å and in none at 3.13 Å.", "This is the lowest state found from 29 collinear starts. The list's distances and energies, per Fe, are from rougher runs with fewer k-points, on the structure relaxed from parallel spins. With the two compared states relaxed and with the full k-points, this state lies 28 meV per Fe below parallel spins. The list leaves out further states, from +3.3 up."]}}